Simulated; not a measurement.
{"material": "amorphous Zn₆₃Ga₂₀In₁₇ oxide", "family": "amorphous oxide semiconductors", "design": {"base": "Zn", "second": "Ga", "second_percent": 20, "third": "In", "third_percent": 17, "fourth": null, "fourth_percent": 0}, "nominal_atomic_percent": {"Ga": 9.15, "In": 7.78, "O": 54.23, "Zn": 28.83}, "method": "One cell of this glass, which learned potentials quenched from the melt and DFT then relaxed. One cell's values scatter about the glass's. Springs kept the hot anions from pairing. So fast a quench leaves more disorder than a real glass has, and the composition may really crystallise or unmix. VASP then calculated the cells in r²SCAN+rVV10 at one k-point, without spin. A cell counts as relaxed if no force is over 0.15 eV/Å. A learned potential proposes how the ions follow a strain or a field, and directions in which it slides are pinned. That can leave one cell's modulus a fifth too high. The moduli are Voigt's averages, an upper bound. Neighbours are counted within 1.32 times the cation's usual distance to its three nearest anions, and their means are over the cations. The mean bond length averages each kind of bond's median. The formation energy is from the elements' crystals and molecules, whose runs had their own cutoff and k-meshes, with no correction. The electrons' responses are plain r²SCAN's. ε∞ is from our DFT code, by perturbation theory on a 3×3×3 mesh, with the cells as VASP had relaxed them. The ions' part of κ is VASP's, with Born charges from a finite field at one k-point. The spectrum is VASP's, of independent electrons on a 3×3×3 mesh, with the empty bands raised by HSE06's shift. Tauc's line is fitted where α is 30,000 to 200,000 per cm, and no gap is given where it ends well below the cells' lowest transitions. The index is at 633 nm, from our DFT code's ε∞, with that spectrum's dispersion.", "check_against_measurements": {"summary": "Against measurements on dense films and bulk glasses of oxides and oxynitrides, this method's mean error, and its root-mean-square error in a change, were: density 1% low and 5% (45 cases); Young's modulus 18% low and 21% (29 cases); index 1% high and 3% (34 cases); dielectric constant κ 3% low and 37% (76 cases); Tauc gap 13% low and 23% (31 cases, and 1 with no value). Over amorphous materials of all sorts, they were 1% high and 2% for 50 bond lengths, and 1% high and 13% for 53 coordination numbers. No formation energy or thermal conductivity was compared. Those cases had ε∞ from VASP's finite field at one k-point, so the index and κ with our DFT code's ε∞ haven't been compared with measurements.", "properties": {"density": {"bar": "met", "least_change_taken_as_resolved": "12%"}, "Young's modulus": {"bar": "missed, with an error in a change of 21% (23% among films), against a bar of 11% and 64% for predicting no change", "least_change_taken_as_resolved": "26%"}, "refractive index": {"bar": "missed, with an error in a change of 4.1% among films, against a bar of 3.5% and 19% for predicting no change", "least_change_taken_as_resolved": "7%"}, "dielectric constant κ": {"bar": "missed, with an error in a change of 37% (45% among films), against a bar of 15% and 90% for predicting no change", "least_change_taken_as_resolved": "57%"}, "mean bond length": {"bar": "missed, with an error in a change of 2.7% among films, against a bar of 2% and 22% for predicting no change", "least_change_taken_as_resolved": "4%"}, "mean coordination number": {"bar": "missed, with an error in a change of 13% (15% among films), against a bar of 10% and 69% for predicting no change", "least_change_taken_as_resolved": "17%"}}}, "atoms_in_the_cell": {"Ga": 10, "In": 8, "O": 56, "Zn": 29}, "density_g_per_cm3": 5.838, "youngs_modulus_gpa": 110.003, "mean_coordination": 4.511, "mean_bond_length_angstrom": 2.013, "formation_energy_ev_per_atom": -1.704, "static_dielectric_constant": 12.571, "refractive_index": 2.101, "bulk_modulus_gpa": 106.551, "shear_modulus_gpa": 41.419, "electronic_dielectric_constant": 4.181, "hse06_gap_between_levels_at_gamma_ev": 2.313, "failures": [], "structure_from_the_learned_potential": {"cubic_cell_side_angstrom": 10.817, "positions_angstrom": {"Ga": [[3.943, 6.492, 6.244], [2.87, 2.146, 1.691], [1.472, 2.744, 6.836], [4.936, 0.28, 10.496], [10.424, 5.803, 2.745], [9.937, 8.32, 7.471], [2.158, 0.896, 4.239], [3.217, 7.881, 3.553], [0.019, 8.901, 4.204], [7.857, 10.281, 7.894]], "In": [[10.594, 5.824, 5.923], [8.008, 8.39, 2.86], [2.515, 4.553, 4.375], [7.617, 6.193, 7.352], [5.161, 8.389, 8.266], [10.392, 10.384, 9.737], [5.103, 2.509, 4.228], [2.186, 7.86, 9.202]], "O": [[0.269, 8.586, 8.91], [3.338, 6.079, 3.143], [9.543, 10.046, 3.538], [4.384, 6.09, 0.575], [6.429, 1.221, 3.119], [7.842, 4.085, 8.01], [7.341, 9.249, 1.163], [1.56, 5.893, 9.69], [6.927, 9.632, 4.196], [5.78, 7.088, 6.489], [0.133, 9.712, 0.923], [9.305, 1.911, 2.617], [1.44, 0.685, 10.089], [3.53, 3.255, 2.961], [2.018, 5.832, 6.147], [6.909, 6.529, 2.578], [4.214, 1.084, 8.933], [3.758, 0.636, 1.058], [5.83, 2.444, 6.189], [0.828, 6.073, 1.409], [4.479, 8.774, 2.591], [1.825, 2.569, 5.054], [1.011, 1.154, 7.492], [8.134, 8.318, 7.008], [2.537, 8.49, 0.32], [1.524, 8.495, 3.202], [6.382, 1.336, 0.055], [8.493, 5.381, 5.513], [1.514, 1.096, 2.472], [8.311, 9.682, 9.576], [9.797, 7.383, 3.456], [3.8, 6.668, 8.231], [9.774, 6.354, 7.867], [0.206, 8.063, 5.922], [2.993, 9.329, 7.888], [9.011, 6.724, 0.282], [2.488, 3.305, 0.265], [9.081, 4.591, 2.51], [6.08, 9.97, 7.228], [3.961, 0.656, 4.364], [0.211, 4.041, 7.167], [3.505, 8.087, 5.359], [5.252, 3.879, 9.048], [1.077, 10.462, 5.111], [0.35, 4.749, 4.126], [9.515, 1.135, 0.069], [2.871, 3.438, 7.836], [7.448, 3.74, 0.39], [9.673, 10.318, 7.455], [7.416, 1.318, 8.122], [10.348, 3.862, 10.289], [6.162, 4.003, 3.118], [4.373, 4.791, 5.544], [5.074, 9.303, 10.161], [6.585, 6.966, 9.189], [9.111, 1.881, 5.366]], "Zn": [[8.166, 0.655, 3.928], [7.853, 0.073, 0.316], [9.222, 2.973, 0.925], [5.198, 5.689, 9.68], [6.617, 8.645, 5.715], [1.929, 5.161, 7.98], [3.653, 2.895, 9.569], [5.104, 5.57, 2.449], [10.457, 0.645, 6.152], [0.735, 2.424, 10.266], [5.513, 0.999, 7.443], [7.734, 8.028, 10.45], [0.886, 8.024, 1.398], [4.774, 3.819, 7.144], [6.969, 2.86, 9.474], [5.275, 10.37, 3.307], [6.664, 2.552, 1.726], [9.853, 3.168, 3.977], [4.454, 8.132, 0.796], [2.053, 9.067, 6.187], [7.56, 5.151, 3.896], [7.822, 5.489, 1.12], [2.449, 0.285, 8.445], [7.86, 2.633, 6.66], [10.561, 5.929, 10.41], [9.668, 4.262, 8.51], [2.078, 10.377, 0.839], [10.347, 0.379, 2.026], [2.535, 5.372, 0.642]]}}, "structure_relaxed_by_dft": {"cubic_cell_side_angstrom": 10.783, "positions_angstrom": {"Ga": [[3.929, 6.453, 6.208], [2.867, 2.129, 1.675], [1.451, 2.716, 6.822], [4.934, 0.269, 10.47], [10.378, 5.781, 2.725], [9.909, 8.284, 7.452], [2.15, 0.877, 4.227], [3.209, 7.866, 3.53], [0.028, 8.873, 4.195], [7.826, 10.244, 7.862]], "In": [[10.557, 5.794, 5.911], [7.992, 8.383, 2.852], [2.49, 4.529, 4.351], [7.588, 6.166, 7.338], [5.138, 8.352, 8.224], [10.378, 10.362, 9.686], [5.084, 2.517, 4.223], [2.195, 7.831, 9.191]], "O": [[0.292, 8.557, 8.881], [3.31, 6.057, 3.13], [9.512, 10.019, 3.533], [4.379, 6.058, 0.582], [6.395, 1.235, 3.101], [7.795, 4.08, 7.976], [7.306, 9.259, 1.174], [1.56, 5.876, 9.659], [6.911, 9.621, 4.189], [5.767, 7.038, 6.457], [0.092, 9.67, 0.902], [9.269, 1.904, 2.601], [1.463, 0.669, 10.08], [3.512, 3.241, 2.954], [2.005, 5.808, 6.116], [6.885, 6.536, 2.581], [4.208, 1.076, 8.907], [3.777, 0.616, 1.087], [5.821, 2.434, 6.165], [0.825, 6.049, 1.401], [4.486, 8.75, 2.579], [1.778, 2.55, 5.026], [0.991, 1.127, 7.501], [8.099, 8.276, 6.984], [2.539, 8.464, 0.336], [1.529, 8.515, 3.163], [6.371, 1.35, 0.055], [8.469, 5.375, 5.5], [1.506, 1.062, 2.452], [8.299, 9.665, 9.552], [9.769, 7.361, 3.454], [3.784, 6.621, 8.197], [9.739, 6.324, 7.872], [0.214, 8.015, 5.906], [3.009, 9.284, 7.869], [8.988, 6.74, 0.3], [2.462, 3.293, 0.264], [9.033, 4.572, 2.485], [6.051, 9.932, 7.193], [3.954, 0.656, 4.381], [0.194, 4.019, 7.142], [3.506, 8.064, 5.341], [5.227, 3.856, 9.024], [1.074, 10.411, 5.107], [0.339, 4.72, 4.106], [9.523, 1.183, 0.026], [2.867, 3.411, 7.796], [7.406, 3.759, 0.373], [9.646, 10.271, 7.421], [7.4, 1.315, 8.098], [10.313, 3.874, 10.264], [6.137, 4.004, 3.108], [4.354, 4.742, 5.503], [5.087, 9.258, 10.118], [6.568, 6.944, 9.163], [9.085, 1.877, 5.346]], "Zn": [[8.122, 0.655, 3.914], [7.858, 0.105, 0.321], [9.183, 3.008, 0.934], [5.196, 5.658, 9.66], [6.587, 8.605, 5.681], [1.937, 5.139, 7.959], [3.624, 2.88, 9.542], [5.085, 5.567, 2.45], [10.419, 0.636, 6.123], [0.69, 2.39, 10.248], [5.491, 0.994, 7.414], [7.696, 8.03, 10.426], [0.859, 7.994, 1.378], [4.771, 3.806, 7.126], [6.948, 2.845, 9.442], [5.26, 10.356, 3.279], [6.621, 2.571, 1.709], [9.854, 3.139, 3.962], [4.474, 8.096, 0.792], [2.054, 9.029, 6.181], [7.541, 5.137, 3.882], [7.769, 5.504, 1.099], [2.456, 0.272, 8.427], [7.835, 2.629, 6.633], [10.523, 5.936, 10.354], [9.623, 4.238, 8.494], [2.071, 10.33, 0.882], [10.312, 0.379, 2.015], [2.526, 5.346, 0.648]]}}, "run_times": ["r²SCAN response to a field in our DFT code, 4 runs (96 to 103 atoms): 26 to 32 s each on one H100."]}